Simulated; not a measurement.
{"formula": "TaNb6In", "space_group": "Pm-3", "property": "plasma frequency and Fermi velocity", "method": {"name": "r²SCAN", "program": "The DFT code and BoltzTraP2 26.3.1", "known_error": "In our tests on 28 metals, its plasma frequencies missed the measured ones by 13% in the median and were mostly too high, most of all in the magnets Fe and FeSn, at 1.7 and 2.6 times the measured."}, "notes": ["BoltzTraP2 interpolated the bands from 568 irreducible k-points. The sums over the Fermi surface are at 300 K, without spin–orbit coupling. The plasma frequency is Drude's, unscreened. All electrons are taken to have one mean free path λ, which isn't calculated. Correlations that make electrons heavier are left out."], "structure": {"cell": {"a": 5.289}, "sites": [["Ta", "1a", 0, 0, 0], ["Nb", "6f", 0.2429, 0, 0.5], ["In", "1b", 0.5, 0.5, 0.5]], "relaxed_in": "r²SCAN", "starting_structure": "a calculated one from the Open Quantum Materials Database"}, "values": {"plasma_frequency_eV": 3.04, "rms_fermi_velocity_1e5_m_per_s": 3.05, "resistivity_times_mean_free_path_1e-16_ohm_m2": 17.3}, "ground_state": {"method": "r²SCAN", "program": "dft", "energy_above_hull_meV_per_atom": 0, "magnetic_order": "none"}, "notes_on_the_results": {"notes": ["On their own k-mesh, these sums have 0.71 states per eV and atom at the Fermi level."]}, "run_times": {"this_property": ["r²SCAN single point with band energies, 2 runs (8 atoms, 432 k-points): 10 s (bands at 38 k-points) and 14 s (bands at 88 k-points) on 4 vCPUs (AMD EPYC).", "r²SCAN single point with band energies, 5 runs (8 atoms, 432 k-points): from 9 s (bands at 226 k-points) to 11 s (bands at 320 k-points) on 16 vCPUs (AMD EPYC), summing to 50 s.", "BoltzTraP2, band interpolation and Boltzmann transport, 4 runs (8 atoms, 6 bands): from 3 s (38 irreducible k-points) to 6 s (568 irreducible k-points) on 4 vCPUs (AMD EPYC), summing to 16 s.", "Together these used 16 vCPU-minutes."]}}